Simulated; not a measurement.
{"formula": "Ta(PO4)2", "space_group": "Pnma", "property": "band gap", "method": {"name": "HSE06, without phonons or spin–orbit coupling, but for the values that name the coupling", "program": "dft", "known_error": "We have no test on such magnets, and in our tests on 44 magnetic insulators of 3d metals HSE06 missed the measured gap by 0.7 eV on average."}, "notes": ["That is with the moments along c, and is only an estimate, since a magnet's band edges may be other states in the two methods.", "Coordinates of k are in the reciprocal axes of the conventional cell.", "The remaining notes are on the crystal's structure and ground state.", "r²SCAN can choose the wrong magnetic order, or give one to a crystal that really has none."], "caution": "The crystal's structure or ground state is in some doubt; see the notes after the results.", "structure": {"cell": {"a": 15.151, "b": 5.256, "c": 7.567}, "sites": [["Ta", "4c", 0.1168, 0.25, 0.1563], ["P", "4c", 0.0111, 0.25, 0.7601], ["P", "4c", 0.3057, 0.25, 0.4041], ["O", "4c", 0.0324, 0.25, 0.9607], ["O", "4c", 0.0922, 0.25, 0.6484], ["O", "4c", 0.2114, 0.25, 0.3281], ["O", "4c", 0.3757, 0.25, 0.2569], ["O", "8d", 0.0501, 0.5168, 0.2711], ["O", "8d", 0.1841, 0.512, 1.0179]], "relaxed_in": "r²SCAN", "starting_structure": "a calculated one from the Alexandria database"}, "values": {"band_gap_eV": 1.07, "gap_type": "direct", "valence_top_at": "zone-boundary point k = (0, 0.5, 0)", "conduction_bottom_at": "zone-boundary point k = (0, 0.5, 0)", "least_direct_gap_eV": 1.07, "band_gap_with_spin_orbit_eV": 1.07, "sizes_of_the_largest_moments_within_atomic_spheres_μB": {"O": 0.49}}, "ground_state": {"method": "r²SCAN", "program": "dft", "energy_above_hull_meV_per_atom": 106, "band_gap_eV": 0.43, "band_gap_with_spin_orbit_eV": 0.43, "magnetic_order": "ferromagnetic", "kind_of_order_is_decided_in_this_method": false}, "notes_on_the_results": {"notes": ["Both edges belong to the minority spin.", "Spin–orbit coupling doesn't change the gap in r²SCAN on this structure, and so is taken not to change HSE06's.", "The remaining notes are on the crystal's structure and ground state.", "The magnetic order is undecided, since the lowest states are too close to rank with confidence."]}, "run_times": {"this_property": ["HSE06 single point with band energies (44 atoms, 18 k-points, bands at 7 k-points, spin-polarised): 5.0 min on 32 vCPUs (Intel Xeon)."]}}